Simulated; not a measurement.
{"formula": "Sr2YSbO6", "space_group": "P2_1/c", "property": "point defect", "of": {"defect": "Sb vacancy"}, "method": {"name": "DD-RSH-CAM supercell at one k-point, with the atoms held where r²SCAN left them after a search in PBEsol, and corrected for its size", "program": "VASP 6.6.1, with our DFT code for the band gap and the permittivities, and pydefect 0.10.1 for the correction"}, "notes": ["Charges from +3 to −5 were calculated, in a supercell of 80 atoms whose images lie 11.6 Å apart. There, at one mean-value k-point, away from Γ, VASP relaxed 83 defect structures with PBEsol, and then, with r²SCAN, the best at each charge that the defect held. A relaxation stops, often at its first step in the second functional, once it is predicted to gain under 4 meV more in the first or 8 meV in the second, and that gain is counted. One that runs out of steps may have up to 50 meV left. The size correction (after Kumagai and Oba) uses a static permittivity of 15.4 to 17.5 by axis.", "In our tests on nine oxides of Zn, Cd or main-group metals, DD-RSH-CAM's gap was always wider than the measured one, by 0.7 eV on average. So this gap may be too wide, and levels may lie nearer one edge or both than is given.", "The remaining notes are on the crystal's structure and ground state.", "The gap in r²SCAN is typically 20 to 30% too narrow, by our tests."], "caution": "Some of these results are doubtful; see the notes after them.", "values": {"host_band_gap_eV": 7.33, "stable_charges": [3, 2, 1, -1, -5], "further_charges_may_be_stable": true, "transition_levels": [{"charges": "+3/+2", "above_valence_band_eV": 2.05, "below_conduction_band_eV": 5.27}, {"charges": "+2/+1", "above_valence_band_eV": 2.88, "below_conduction_band_eV": 4.45}, {"charges": "+1/-1", "above_valence_band_eV": 2.99, "below_conduction_band_eV": 4.34}, {"charges": "-1/-5", "above_valence_band_eV": 3.68, "below_conduction_band_eV": 3.65}]}, "structure": {"cell": {"a": 5.814, "b": 5.865, "c": 10.07, "beta": 125.03}, "sites": [["Sr", "4e", 0.2583, 0.0328, 0.7505], ["Y", "2a", 0, 0, 0], ["Sb", "2d", 0.5, 0, 0.5], ["O", "4e", 0.1893, 0.0201, 0.2651], ["O", "4e", 0.2683, 0.7008, 0.039], ["O", "4e", 0.3438, 0.228, 0.0414]], "relaxed_in": "r²SCAN", "starting_structure": "a calculated one from the Materials Project"}, "ground_state": {"method": "r²SCAN", "program": "our DFT code", "energy_above_hull_meV_per_atom": 0, "magnetic_order": "none"}, "notes_on_the_results": {"notes": ["VASP then ran DD-RSH-CAM on ten of the defect's structures and on the perfect cell, with the atoms held. Those are the states that were stable in r²SCAN or might become so, and the hybrid hasn't tested any other charge. The valence-band top is the perfect cell's highest level, moved by r²SCAN's step from its k-point to the true top, and the gap of 7.3 eV is DD-RSH-CAM's by our DFT code. These values leave out spin–orbit coupling, which hardly changes the ground state's gap. DD-RSH-CAM's share of exact exchange falls from 100% at short range to 27% at long range, which is the inverse of the crystal's electronic permittivity, and is half way between at 0.3 Å.", "As the Fermi level rises through the gap, the defect's charge goes from +3 to +2, then +1, then −1, then −5. (+3/+2) lies 2.05 eV above the valence-band top and 5.27 eV below the conduction-band bottom. (+2/+1) lies 2.88 eV above the valence-band top and 4.45 eV below the conduction-band bottom. (+1/−1) lies 2.99 eV above the valence-band top and 4.34 eV below the conduction-band bottom. It takes more than one electron at once, but there the charge 0 lies 0.07 eV higher, so near that a negative U isn't shown. (−1/−5) lies 3.68 eV above the valence-band top and 3.65 eV below the conduction-band bottom. It takes more than one electron at once (negative U), and there the charge −2 lies 0.92 eV higher, −3 lies 0.03 eV higher and −4 lies 0.14 eV higher.", "Counting from the valence-band top, the study from r²SCAN's energies, in HSE06's gap of 5.8 eV, has (+3/+2) at 0.95 eV; (+2/+1) at 1.74 eV; (+1/−1) at 1.92 eV; (−1/−4) at 2.49 eV; (−4/−5) at 2.76 eV. That puts (+3/+2) 4.83 eV, (+2/+1) 4.03 eV, (+1/−1) 3.85 eV, (−1/−4) 3.28 eV and (−4/−5) 3.01 eV below HSE06's conduction-band bottom. That study's energy at a charge of −4 isn't plain r²SCAN's, whose self-interaction tends to spread a carrier. The trapped hole's energy is taken from its orbital, as calculated in the same structure without that carrier.", "At a charge of −5, its 6 nearest O (at first 1.99 Å away) move about 0.25 Å outwards. At a charge of −1, one O atom nearby moves 1.7 Å, and then has 2 O at 1.46 Å. At a charge of +1, one O atom nearby moves 1.7 Å, and then has 2 O at 1.47 Å, while one other O atom moves 0.9 Å, and 5 atoms have between them formed 3 O–O bonds of 1.46 to 1.49 Å. At a charge of +2, with one unpaired electron and 93% of the atoms' spin on two O, one O atom nearby moves 1.7 Å, and then has 2 O at 1.46 Å, while one other O atom moves 1.0 Å, and 5 atoms have between them formed 3 O–O bonds of 1.38 to 1.46 Å. At a charge of +3, one O atom nearby moves 2.5 Å, into the empty site, and then has 3 O at 1.46 Å, and 6 atoms have between them formed 4 O–O bonds of 1.45 to 1.49 Å.", "At a charge of +2, DD-RSH-CAM leaves a force of 2.9 eV/Å, net of any in the perfect cell, on an atom, so that state might gain up to some tenths of an eV by relaxing. With self-interaction taken out, the study in r²SCAN traps a hole 2.76 eV from the valence-band top, at a charge of −4. Methods can differ by half an eV or more on such a carrier, even on one structure.", "At a charge of −3 or above, the vacancy's holes can bond the anions around it in many ways. So further starting structures brought those anions together, or moved one towards the empty site. The most promising new structures, if any, were also relaxed in r²SCAN, and count where it finds them clearly lower. A still lower one isn't ruled out. At a charge of −5 the correction for the cell's size is 4.3 eV. It takes the charge as a point, and hasn't been tested here at so high a charge, so what rests on that state is less sure than usual.", "At a charge of +3 it has in effect become O on Sb's site beside a vacancy of O. No barrier to that change was calculated, so a plain vacancy may persist, with other levels. Only the nearest neighbours are listed, so longer bonds may be left out.", "The remaining notes are on the crystal's structure and ground state.", "Learned potentials relaxed some other structures of this formula and put them higher, and DFT didn't calculate them, so one may still be lower."], "on_the_method": {"known_error": "This sort of defect wasn't checked systematically, but donors' levels deeper than 0.1 eV were 0.4 eV from measured ones on average, and anion vacancies' 0.2 eV."}}, "run_times": {"this_property": ["Our DFT code, r²SCAN DFPT permittivity and Born charges with their ground state (20 atoms, 36 k-points, further k-points of its own for the field's response): 15 s on 16 vCPUs (AMD EPYC).", "Our DFT code, RPA@r²SCAN dielectric matrix at one q-point with its ground state (20 atoms, 2 k-points, 1,173 empty bands, 150 eV screening cutoff): 29 s on 16 vCPUs (AMD EPYC).", "Our DFT code, DD-RSH-CAM single point (20 atoms, 24 k-points): 68 s on 16 vCPUs (AMD EPYC).", "Our DFT code, DD-RSH-CAM's screened stand-in single point with band energies (20 atoms, 24 k-points, bands at 4 k-points): 1.8 min on 16 vCPUs (AMD EPYC).", "Our DFT code, r²SCAN single point (20 atoms, 36 k-points): 12 s on 4 vCPUs (AMD EPYC).", "Our DFT code, HSE06 single point with band energies (20 atoms, 24 k-points, bands at 4 k-points): 97 s on 16 vCPUs (AMD EPYC).", "Our DFT code, r²SCAN single point with band energies (20 atoms, 64 k-points, bands at 4 k-points): 16 s on 4 vCPUs (AMD EPYC).", "Our DFT code, r²SCAN DFPT Γ-point phonons, permittivity and Born charges with their ground state (20 atoms, 36 k-points, further k-points of its own for the field's response): 40 s on 16 vCPUs (AMD EPYC).", "pydefect, finite-size charge corrections, 111 runs: 1 to 6 s each on 4 vCPUs, summing to 4.4 min.", "Its runs, timed or not, include those on the perfect crystal, and the semilocal search for the defect's structures."]}}